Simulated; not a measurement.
{"material": "amorphous SiO₂/largely crystalline HfO₂ with an oxide layer of 75% Lu and 25% Ti", "family": "dipole layers between amorphous silica and largely crystalline hafnia", "design": {"dopant": "Lu", "codopant": "Ti", "share": 25}, "added_cations_1e14_per_cm2": {"Lu": 5.44, "Ti": 1.81}, "method": "Learned potentials made this structure. NEP89 quenched the two films, and PET-MAD relaxed them, and then, with every mass set to 25 u, melted the middle of the stack at 5000 K, held it at 3200 K for 4.5 ps, cooled it to 1400 K in 9 ps and then to 100 K, and relaxed it. r²SCAN at 500 eV (PAW, Γ point, dipole correction) then relaxed it for up to 12 steps, towards 0.12 eV/Å. Atoms tagged 0 stayed where the potentials put them, and those tagged 2 moved as one body. The undoped stacks' and crystalline oxides' values were calculated beforehand in the DFT code, with the same PAW files. A threshold shift is the vacuum step of a blank, which is the same stack with a layer of HfO₂, less this stack's.", "check_against_measurements": "This method missed its check: for six elements, differences between mean shifts were 0.32 V off, where 0.25 was allowed and predicting no change gives 0.44. That supports a large change's direction, and not its size. The other quantities are unchecked. No measured shift was compared for Lu. Measured with Ti alone, in other stacks: about +0.25 V for 1 nm of its oxide (Maeng et al., Applied Physics Letters 96, 082905, 2010).", "limits": "There is no silicon channel, gate metal or fixed charge, and the layer was put at the interface by hand. The potentials have no explicit long-range electrostatics. PET-MAD's energies favour large dipoles more than r²SCAN's do, so it probably exaggerates differences between layers. The slab's free faces can set its gap. The melt's height is fixed by an assumed volume for each oxide, which the added thickness mostly repeats.", "note": "This is one small glass. Its step scatters from glass to glass by 0.6 to 1.2 V, depending on the layer, so only the mean of many is a prediction. A state's shares are as the DFT code divides it among the atoms, and another division would give other shares.", "zero_of_the_shifts": "The blank only adds HfO₂ to HfO₂, which should shift nothing, yet its vacuum step lies 0.26 ± 0.05 V from that of the stack with no layer, for an unknown cause. So the zero of these shifts is unsure by about that much, and those from the blank were mostly more negative than the measured ones. This layer's mean shift is negative from the blank and positive from the stack with no layer, so the calculation doesn't show which way it moves a threshold.", "threshold_shift_of_all_cells_V": {"mean": -0.221, "standard_error": 0.071, "cells": 128, "mean_from_the_stack_with_no_layer": 0.044}, "r2SCAN": {"vacuum_step_hafnia_less_silica_eV": -1.985, "slab_gap_eV": 3.185, "highest_filled_state_shares": {"O": 0.89, "Si": 0.04, "Hf": 0.0, "Lu": 0.07, "Ti": 0.0}, "lowest_empty_state_shares": {"O": 0.24, "Si": 0.0, "Hf": 0.05, "Lu": 0.01, "Ti": 0.7}, "threshold_shift_V": 0.156, "largest_force_left_eV_per_angstrom": 0.062, "dopants": {"Lu": {"effective_coordination_number": 5.2, "oxygen_bond_angstrom": 2.207, "share_of_its_oxygens_on_Si": 0.35, "share_of_its_oxygens_on_Hf": 0.58}, "Ti": {"effective_coordination_number": 3.69, "oxygen_bond_angstrom": 1.811, "share_of_its_oxygens_on_Si": 0.29, "share_of_its_oxygens_on_Hf": 0.43}}, "Si_O_Si_bridges": 43, "oxygens_on_one_Si": 10, "O_O_bonds": 0}, "structure_from_the_learned_potentials": {"cell_angstrom": [10.5, 10.5, 29.0], "elements": "O O Si O O Si O O O O Si Si O Si O O Si Si Si O Si O O O Si Si O O O O Si Si O O O O Si O O O O O Si O Si Si O Si O O O O Si O O O O O O O O Si O Si Si Si O O Si O O O O O Hf O O O O O O Hf Hf Hf Hf O Hf Hf O O O O O O O Hf O Hf O O O O O O Hf O Hf Hf O O Hf O Hf O O O O O Hf Hf Hf O O Hf O O O Hf O O O Hf Hf O O Hf O O O O Hf Hf O O O Lu Lu Lu O Ti O Lu O Ti O O O O O O O Lu Lu O O", "tags": "100111001101111001110010100101000110100000010100001100010110011111110101211221212111122111112222212112211222112221221111111122221112212212112222111111111111111111111", "positions_angstrom": [[10.3, 4.781, 11.371], [4.109, 6.675, 7.391], [1.584, 4.051, 7.914], [8.934, 8.814, 12.211], [7.174, 5.583, 11.337], [0.979, 5.361, 10.508], [2.352, 7.379, 5.638], [8.678, 5.124, 7.531], [4.938, 1.396, 10.145], [8.784, 3.372, 9.593], [1.629, 8.667, 6.358], [8.928, 7.879, 13.513], [8.976, 8.621, 14.961], [1.426, 7.887, 9.441], [3.586, 9.696, 10.12], [1.655, 8.47, 7.984], [7.398, 9.168, 8.447], [3.098, 9.297, 13.399], [5.931, 0.216, 13.424], [5.739, 3.624, 10.823], [3.836, 0.393, 6.216], [2.869, 3.189, 7.446], [2.847, 7.292, 9.956], [0.127, 3.354, 7.75], [3.28, 6.767, 11.415], [7.943, 5.652, 6.167], [7.91, 9.407, 5.347], [0.42, 6.652, 9.672], [6.96, 10.434, 7.527], [3.309, 7.885, 12.574], [5.672, 6.67, 7.811], [6.789, 10.482, 5.906], [5.194, 10.15, 5.666], [2.201, 1.087, 9.922], [8.707, 0.92, 11.647], [5.534, 3.272, 6.572], [8.057, 9.984, 11.481], [0.074, 8.82, 5.87], [6.182, 8.06, 8.506], [6.534, 6.389, 6.479], [7.602, 4.289, 5.295], [2.514, 9.981, 5.964], [3.943, 3.288, 6.217], [0.965, 9.137, 10.38], [9.007, 8.393, 6.073], [2.135, 10.17, 10.767], [3.984, 0.674, 7.821], [2.973, 6.073, 6.385], [8.116, 2.613, 7.198], [3.692, 1.853, 5.462], [8.606, 4.35, 13.239], [1.751, 4.356, 9.511], [9.042, 3.619, 8.046], [3.614, 4.779, 5.562], [7.008, 1.477, 5.262], [4.653, 5.992, 11.153], [8.846, 6.849, 5.52], [2.025, 5.745, 11.777], [10.359, 7.08, 13.567], [8.65, 8.45, 7.671], [5.913, 5.393, 8.779], [3.743, 0.656, 9.388], [6.609, 9.879, 12.218], [7.356, 5.367, 12.97], [4.96, 2.364, 11.442], [5.876, 5.182, 10.44], [0.898, 5.656, 15.688], [5.675, 1.726, 12.767], [7.038, 2.917, 6.032], [7.826, 9.586, 9.917], [1.665, 5.462, 7.136], [0.538, 2.82, 12.959], [0.432, 6.038, 23.732], [1.469, 9.451, 19.843], [2.533, 4.355, 19.704], [8.072, 7.779, 21.723], [5.352, 0.784, 21.918], [3.923, 5.995, 19.98], [8.116, 2.527, 23.678], [3.637, 0.6, 17.88], [0.427, 2.538, 23.737], [5.159, 9.613, 18.422], [2.613, 7.766, 19.584], [10.389, 6.089, 18.541], [2.213, 4.315, 16.337], [0.425, 9.541, 23.738], [6.824, 4.279, 23.305], [7.759, 7.899, 19.544], [1.007, 0.804, 18.307], [1.169, 2.59, 16.474], [3.992, 7.93, 18.089], [9.14, 6.08, 20.095], [8.072, 4.276, 21.72], [8.116, 9.524, 23.683], [5.351, 4.284, 21.915], [1.574, 7.789, 23.309], [0.102, 0.786, 21.921], [2.545, 0.801, 19.663], [2.822, 7.795, 21.722], [9.17, 9.553, 20.062], [3.945, 9.608, 20.091], [8.072, 0.776, 21.725], [5.351, 7.787, 21.917], [9.21, 2.432, 19.981], [5.177, 2.558, 18.141], [0.1, 7.788, 21.922], [4.236, 2.534, 22.204], [6.823, 7.779, 23.308], [6.684, 6.211, 19.443], [4.83, 2.88, 16.037], [1.572, 0.789, 23.312], [8.121, 6.023, 23.678], [9.487, 2.533, 22.206], [3.599, 4.166, 18.004], [5.675, 2.532, 23.732], [2.868, 9.54, 23.682], [8.945, 0.59, 17.923], [6.772, 0.246, 14.788], [7.678, 4.346, 19.506], [10.482, 9.489, 18.44], [0.02, 2.632, 18.365], [1.412, 2.628, 19.85], [2.278, 9.03, 14.765], [7.759, 0.832, 19.583], [2.823, 4.287, 21.719], [2.873, 6.039, 23.673], [2.87, 2.542, 23.681], [9.489, 6.033, 22.206], [6.022, 4.794, 13.721], [6.278, 0.796, 17.911], [3.972, 2.461, 19.945], [9.485, 9.536, 22.209], [6.821, 0.779, 23.309], [6.601, 9.584, 19.899], [5.679, 6.032, 23.729], [4.24, 6.036, 22.2], [9.16, 4.334, 18.132], [0.101, 4.284, 21.921], [1.368, 6.103, 19.958], [1.186, 7.664, 17.935], [1.577, 4.286, 23.307], [4.235, 9.536, 22.208], [5.674, 9.532, 23.736], [2.822, 0.793, 21.726], [6.293, 4.214, 17.951], [0.256, 4.984, 13.474], [7.861, 9.871, 16.293], [1.992, 0.524, 16.263], [4.136, 5.481, 15.933], [2.267, 2.407, 13.244], [4.525, 9.946, 13.707], [9.152, 2.93, 11.559], [9.189, 7.78, 18.074], [4.685, 4.178, 14.831], [7.691, 6.835, 13.556], [3.462, 2.741, 11.893], [2.66, 1.274, 14.482], [6.667, 8.514, 17.574], [2.775, 3.959, 14.313], [2.234, 10.309, 12.375], [6.66, 2.547, 19.722], [5.03, 5.986, 18.002], [0.636, 7.889, 15.488], [0.274, 9.753, 16.454], [1.115, 4.464, 18.14]]}, "structure_after_r2SCAN": {"cell_angstrom": [10.5, 10.5, 29.0], "elements": "O O Si O O Si O O O O Si Si O Si O O Si Si Si O Si O O O Si Si O O O O Si Si O O O O Si O O O O O Si O Si Si O Si O O O O Si O O O O O O O O Si O Si Si Si O O Si O O O O O Hf O O O O O O Hf Hf Hf Hf O Hf Hf O O O O O O O Hf O Hf O O O O O O Hf O Hf Hf O O Hf O Hf O O O O O Hf Hf Hf O O Hf O O O Hf O O O Hf Hf O O Hf O O O O Hf Hf O O O Lu Lu Lu O Ti O Lu O Ti O O O O O O O Lu Lu O O", "tags": "100111001101111001110010100101000110100000010100001100010110011111110101211221212111122111112222212112211222112221221111111122221112212212112222111111111111111111111", "positions_angstrom": [[10.313, 4.856, 11.347], [4.109, 6.675, 7.391], [1.584, 4.051, 7.914], [9.01, 8.874, 12.066], [7.229, 5.736, 11.284], [1.003, 5.408, 10.483], [2.352, 7.379, 5.638], [8.678, 5.124, 7.531], [4.952, 1.546, 10.076], [8.776, 3.398, 9.59], [1.629, 8.667, 6.358], [8.981, 7.974, 13.379], [9.005, 8.751, 14.803], [1.454, 7.948, 9.456], [3.643, 9.798, 10.158], [1.655, 8.47, 7.984], [7.398, 9.168, 8.447], [3.134, 9.38, 13.368], [5.964, 0.28, 13.359], [5.908, 3.698, 10.87], [3.836, 0.393, 6.216], [2.869, 3.189, 7.446], [2.888, 7.395, 9.979], [0.127, 3.354, 7.75], [3.316, 6.825, 11.417], [7.943, 5.652, 6.167], [7.91, 9.407, 5.347], [0.459, 6.709, 9.671], [6.96, 10.434, 7.527], [3.331, 7.928, 12.608], [5.672, 6.67, 7.811], [6.789, 10.482, 5.906], [5.194, 10.15, 5.666], [2.228, 1.169, 9.92], [8.733, 0.983, 11.635], [5.534, 3.272, 6.572], [8.088, 10.053, 11.428], [0.074, 8.82, 5.87], [6.182, 8.06, 8.506], [6.534, 6.389, 6.479], [7.602, 4.289, 5.295], [2.514, 9.981, 5.964], [3.943, 3.288, 6.217], [1.001, 9.219, 10.366], [9.007, 8.393, 6.073], [2.167, 10.251, 10.758], [3.984, 0.674, 7.821], [2.973, 6.073, 6.385], [8.116, 2.613, 7.198], [3.692, 1.853, 5.462], [8.631, 4.492, 13.234], [1.765, 4.382, 9.506], [9.042, 3.619, 8.046], [3.614, 4.779, 5.562], [7.008, 1.477, 5.262], [4.679, 6.026, 11.157], [8.846, 6.849, 5.52], [2.054, 5.799, 11.749], [10.415, 7.207, 13.458], [8.65, 8.45, 7.671], [5.913, 5.393, 8.779], [3.767, 0.738, 9.382], [6.666, 9.899, 12.205], [7.398, 5.502, 12.91], [5.031, 2.466, 11.398], [5.927, 5.251, 10.432], [0.867, 5.954, 15.613], [5.722, 1.765, 12.688], [7.038, 2.917, 6.032], [7.828, 9.66, 9.885], [1.665, 5.462, 7.136], [0.545, 2.909, 12.921], [0.267, 6.426, 23.554], [1.33, 9.83, 19.675], [2.414, 4.754, 19.538], [7.907, 8.167, 21.545], [5.187, 1.172, 21.74], [3.787, 6.399, 19.81], [7.952, 2.916, 23.499], [3.462, 0.956, 17.71], [0.262, 2.926, 23.559], [5.019, 9.983, 18.249], [2.469, 8.145, 19.406], [10.266, 6.457, 18.358], [2.184, 4.634, 16.214], [0.26, 9.929, 23.56], [6.659, 4.667, 23.126], [7.613, 8.265, 19.368], [0.827, 1.183, 18.158], [1.11, 2.932, 16.329], [3.829, 8.31, 17.906], [9.012, 6.469, 19.906], [7.907, 4.665, 21.541], [7.952, 9.912, 23.505], [5.186, 4.672, 21.736], [1.409, 8.177, 23.131], [-0.063, 1.174, 21.743], [2.394, 1.18, 19.487], [2.657, 8.183, 21.544], [9.027, 9.908, 19.906], [3.805, 9.994, 19.909], [7.907, 1.164, 21.547], [5.186, 8.175, 21.738], [9.069, 2.801, 19.77], [5.066, 2.964, 18.011], [-0.065, 8.177, 21.744], [4.071, 2.923, 22.026], [6.658, 8.168, 23.13], [6.551, 6.57, 19.319], [4.691, 3.222, 15.917], [1.407, 1.177, 23.134], [7.956, 6.411, 23.5], [9.322, 2.921, 22.028], [3.525, 4.584, 17.863], [5.51, 2.92, 23.554], [2.703, 9.928, 23.504], [8.75, 0.807, 17.764], [6.79, 0.371, 14.725], [7.566, 4.72, 19.325], [10.338, 9.861, 18.289], [-0.073, 3.044, 18.202], [1.283, 3.02, 19.689], [2.296, 9.25, 14.747], [7.597, 1.194, 19.404], [2.658, 4.675, 21.54], [2.708, 6.427, 23.495], [2.705, 2.93, 23.502], [9.324, 6.421, 22.028], [6.039, 4.94, 13.617], [6.096, 1.187, 17.828], [3.826, 2.848, 19.776], [9.32, 9.924, 22.031], [6.656, 1.167, 23.131], [6.449, 9.941, 19.732], [5.514, 6.421, 23.55], [4.075, 6.424, 22.022], [9.058, 4.723, 17.948], [-0.064, 4.672, 21.742], [1.223, 6.485, 19.789], [1.052, 8.035, 17.769], [1.412, 4.674, 23.129], [4.07, 9.924, 22.029], [5.509, 9.92, 23.557], [2.658, 1.181, 21.547], [6.205, 4.605, 17.771], [0.307, 5.113, 13.433], [7.92, 9.961, 16.159], [1.872, 0.841, 16.112], [4.09, 5.824, 15.732], [2.304, 2.634, 13.159], [4.566, 10.016, 13.667], [9.136, 3.014, 11.565], [9.039, 8.16, 17.872], [4.615, 4.486, 14.673], [7.719, 6.968, 13.5], [3.563, 2.94, 11.859], [2.765, 1.536, 14.401], [6.502, 8.777, 17.462], [2.669, 4.254, 14.184], [2.262, 10.374, 12.363], [6.527, 2.951, 19.576], [4.953, 6.414, 17.827], [0.607, 8.16, 15.393], [0.122, 10.082, 16.281], [1.022, 4.835, 17.982]]}, "run_times": ["melt and quench of 2 cells with the learned potential PET-MAD, 64 runs (165 atoms): 2,186 to 5,502 s each on 4 vCPUs (AMD EPYC, Intel Xeon).", "r²SCAN relaxation, 128 runs (165 atoms): 105 to 862 s each on 16 vCPUs (AMD EPYC, Intel Xeon).", "HSE06 single point, 4 runs (165 atoms): 472 to 562 s each on 16 vCPUs (AMD EPYC)."]}